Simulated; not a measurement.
{"formula": "LiAg2AsO4", "space_group": "I-4", "property": "relaxed structure and formation energy", "method": {"name": "r²SCAN", "program": "dft", "known_error": "On oxides and halides in our tests, it missed measured formation enthalpies by 0.07 eV per atom and volumes by 1% on average. Its competing phases and elements may have used any of our builds. Put on one zero, their energies agreed within 0.13 meV per atom in nine of ten, but about one magnetic run in fifty ended in another state."}, "notes": ["A learned potential took the relaxation's first steps, and DFT finished it. No distortion of lower symmetry was looked for, except any that an order of spins or orbitals brings, so the crystal may be unstable against one.", "The hull is built from a list of measured and predicted phases of these elements, in the same method. Most of those were relaxed by a learned potential and then loosely by DFT, which in a few left the potential's cell as it was.", "In our tests the cohesive energies of 22 transition metals missed by 0.4 eV per atom on average, and a compound carries its elements' errors in proportion.", "A label such as Ag1 counts that element's sites, in the structure's order.", "The formation energy is relative to bcc Li, fcc Ag, black As (not its usual form) and O₂ molecules.", "Our list of phases has no other structure of this formula, so none was compared.", "r²SCAN puts Cu's and Ag's filled d levels too high, so such a compound's gap is typically 0.8 to 1.5 eV too narrow, and can close."], "values": {"formation_energy_eV_per_atom": -1.185, "energy_above_hull_meV_per_atom": 16, "cohesive_energy_eV_per_atom": 3.88, "band_gap_eV": 1.11, "gap_is_direct": false, "least_direct_gap_eV": 1.39, "density_g_per_cm3": 5.69, "volume_Å3_per_atom": 13.18, "magnetic_order": "none", "dimensions_of_bonding": 3, "is_polar": false, "nearest_neighbours_Å": {"As–O": 1.7, "Li–O": 1.93, "Ag–O": 2.35}, "neighbours": {"Li": "4 O at 1.93 Å [LiO₄ tetrahedron]", "Ag1": "4 O at 2.35 Å [AgO₄ tetrahedron, angles 103 to 123°]", "Ag2": "4 O at 2.41 Å [AgO₄, with angles of 99 and 132°]", "As": "4 O at 1.70 Å [AsO₄ tetrahedron]", "O": "1 As at 1.70 Å, 1 Li at 1.93 Å and 2 Ag at 2.35 and 2.41 Å"}, "shortest_distances_of_other_pairs_Å": {"Li–Ag": 3.27, "Ag–Ag": 3.27}, "lowest_mixture_of_other_formulas": [{"formula": "Ag3AsO4", "space_group": "C2/c", "share_of_atoms": 0.667, "formation_energy_eV_per_atom": -0.757, "structure_is_by_analogy": true}, {"formula": "Li3AsO4", "space_group": "Pmn2_1", "share_of_atoms": 0.333, "formation_energy_eV_per_atom": -2.087, "structure_is_from": "the Materials Project"}], "energy_above_that_mixture_meV_per_atom": 16}, "structure": {"cell": {"a": 5.019, "c": 8.374}, "sites": [["Li", "2a", 0, 0, 0], ["Ag", "2b", 0, 0, 0.5], ["Ag", "2c", 0, 0.5, 0.25], ["As", "2d", 0, 0.5, 0.75], ["O", "8g", 0.1562, 0.2717, 0.8665]], "relaxed_in": "r²SCAN", "before_relaxation": {"source": "a calculated one from the Alexandria database", "space_group": "I-4", "cell": {"a": 5.065, "c": 8.736}, "sites": [["Li", "2a", 0, 0, 0], ["Ag", "2b", 0, 0, 0.5], ["Ag", "2c", 0, 0.5, 0.25], ["As", "2d", 0, 0.5, 0.75], ["O", "8g", 0.1597, 0.2716, 0.865]]}}, "notes_on_the_results": {"notes": ["Through its 4 O, Li shares corners with 8 Ag and 4 As. Through its 4 O, each Ag shares corners with 4 Li, 4 Ag (Ag–O–Ag 87°) and 4 As. Through its 4 O, As shares corners with 4 Li and 8 Ag.", "No lower state came from starting with parallel or opposed spins.", "The band gap is indirect, from a point near k = (0.51, 0.04, 0) to Γ. The least direct gap lies at Γ. Here k is in the reciprocal axes of the conventional cell."]}, "run_times": {"relaxation_and_ground_state": ["The learned potential PET-MAD, first guess at the structure, which DFT may not use (8 atoms): 11 s on 4 vCPUs (AMD EPYC).", "r²SCAN single point, 4 runs (8 atoms): from 6 s (4×4×4 k-mesh, light settings) to 15 s (432 k-points) on 4 vCPUs (Intel Xeon), summing to 43 s.", "r²SCAN relaxation (8 atoms, 5×5×5 k-mesh, 6 steps): 13 s on 4 vCPUs (Intel Xeon).", "r²SCAN single point with band energies, 2 runs (8 atoms, 5×5×5 k-mesh): 8 s (bands at 13 k-points) and 15 s (bands at 78 k-points) on 4 vCPUs (Intel Xeon).", "Together these used 6.0 vCPU-minutes."]}}